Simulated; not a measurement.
{"what": "Modifying a surface, as before an etch: NH₂ replaced by Br, on β-Si₃N₄(10-10) with 4.5 NH₂ and 4.5 NH per nm²", "coverage": "4 exchanges in the cell, which is 3.0 per nm², or 2/3 for each (1×1) cell of the unreconstructed face", "series": "The coverage changes, through 1, 2, 4 and 6 in the cell.", "method": "Plane-wave PAW DFT in our DFT code, with a smooth cutoff centred on 570 eV, a Γ-centred 2×2 mesh, a dipole correction, and Gaussian smearing of 0.02 eV, extrapolated to zero. Slabs and gases were relaxed in r²SCAN+rVV10. RPBE, rev-vdW-DF2 and HSE06 are single points on the r²SCAN+rVV10 structures and lattice, and of those only rev-vdW-DF2 has dispersion. The cell keeps the untreated lattice, so a modified layer can be strained. Energies have no zero-point, thermal or spin–orbit terms, and none is a barrier. Each slab's energy had a search for lower electronic states, spin-polarised ones included (a lighter one in HSE06). Each gas is the lowest of a few shapes, in each functional's own lowest spin, which needn't be the measured ground state.", "starting_surface": "H₃₀N₅₄Si₃₆, over 132.4 Å². The slab was cut from the bulk crystal, with six planes of Si. Its lowest layers are held at the bulk's places, and their cut bonds are capped with H. Its top was annealed with the learned potential PET-MAD-S 1.6, and r²SCAN+rVV10 then chose among several forms.", "search": "Basin hopping with short anneals, on the learned potentials PET-MAD-XS and PET-MAD-S (1.6), which have no spin, tried 5,541 structures, with the added atoms on the surface, in its bonds and beneath it. The lowest structures with other added elements were also tried here, first on a learned potential. The surface's own atoms could move, but none was added or lost beyond the exchange, which fixes only the net composition. A structure didn't count if a molecule had come off (but for a hydride that hydrogen bonds hold), if two like added atoms had bonded, if one lay among the held atoms, or if it stood over 6 Å above the starting top. DFT calculated 16 of them and relaxed 11, with PET-MAD-S choosing the optimiser's steps. The lowest in this cell needn't be the real surface's form, nor one that it can reach.", "known_errors": "This surface's values haven't been checked against measurements. On elemental metals, r²SCAN+rVV10 overbound 14 measured adatoms by a mean 12% of their bonds (0.41 eV), and RPBE erred by 5%. Against nine measured enthalpies of reactions among main-group gases, the bare electronic energies were off by a mean 2% (0.16 eV) in r²SCAN+rVV10, 8% in RPBE, 5% in rev-vdW-DF2 and 2% in HSE06. Against four of tungsten's fluorides, which also lack spin–orbit coupling, r²SCAN+rVV10 overbound by a mean 7% (0.9 eV). Removal energies haven't been checked against measurements, and aren't etch rates. They can jump by several eV between coverages, with how well the hole heals. Of about 1,600 whose remaining atoms another calculation also reached, a fifth were over 10% lower with the rest in its lowest known form. RPBE's removal energies can be far below the others'. In one test each on Si, TiN and HfO₂, relaxing the slabs in RPBE at its own volume raised them by 1, 5 and 19% (up to 0.65 eV), which closed under a fifth of that difference. A second search, twice as hard and from another seed, ended over 0.05 eV a cell above or below the first in 3 of 78 plain overlayers, and in 33 of 76 rebuilt layers. Those 33 differed by a median 3% of the mean reaction energy (0.04 eV), and four by over 10%. On the same structures and one k-point, VASP differed from our DFT code by a mean 0.7% in both 173 reaction energies (0.01 eV) and 100 removal energies (0.03 eV).", "lowest_structure_in_r²SCAN+rVV10": "The added atoms lie on the surface, and break none of its back bonds.", "reaction_energies_eV (negative is downhill)": [{"reaction": "NH₂(surface) + HBr(g) → Br(surface) + NH₃(g)", "mean_from_the_starting_surface": {"r²SCAN+rVV10": -0.06, "RPBE": -0.07, "rev-vdW-DF2": -0.07, "HSE06": -0.03}, "methods_on_its_sign": "too near zero to tell", "mean_from_2_to_4_in_the_cell": {"r²SCAN+rVV10": 0.04, "RPBE": 0.03, "rev-vdW-DF2": 0.02, "HSE06": 0.08}}, {"reaction": "NH₂(surface) + 1/2 Br₂(g) → Br(surface) + 1/2 N₂(g) + H₂(g)", "mean_from_the_starting_surface": {"r²SCAN+rVV10": 0.41, "RPBE": 0.26, "rev-vdW-DF2": 0.33, "HSE06": 0.53}, "methods_on_its_sign": "they agree"}], "the_modified_layer": {"about": "All in r²SCAN+rVV10, as means over each group. For the surface's own atoms, two numbers are the values before and after the modification. Bonds are judged by distance. A back bond joins two of the starting surface's atoms, other than H and terminal groups, and counts as broken once it's 25% longer or another atom has gone into it. ICOHP (more negative for a stronger covalent bond, and not a bond energy) and the bond order ICOBI come from our DFT code's own, still provisional projection, and compare only between bonds of the same elements. Bader's charges are left out where their basins are in doubt. Löwdin's depend on the projection, and show only trends.", "added_atoms": [{"atoms": "4 Br, bonded to 1 Si", "height_over_those_Å": 2.2, "Bader_charge_e": -0.74, "Löwdin_charge_e": -0.25, "Br–Si": {"length_Å": 2.273, "range_Å": [2.25, 2.31], "ICOHP_eV": -6.07, "ICOBI": 0.81}}], "lowest_and_highest_added_atom_over_the_starting_top_Å": [-0.17, 0.04], "mean_distance_to_the_nearest_like_added_atom_Å": {"Br": 3.86}, "the_surface's_atoms": [{"atoms": "4 Si, bonded to 1 Br of the added atoms", "rise_Å": -0.01, "Bader_charge_e": [3.21, 3.1], "change_of_Löwdin_charge_e": -0.15, "back_bonds_an_atom": {"before": 3.0, "kept": 3.0}, "kept_back_bonds": {"to": "N", "length_Å": [1.733, 1.725], "ICOHP_eV": [-8.15, -8.14], "ICOBI": [0.793, 0.821]}}], "broken_back_bonds_in_the_cell": 0}, "levels_eV": {"about": "The edges are the highest filled and lowest empty levels on the mesh, from the vacuum over the top face. The whole slab's are often states of its untreated back, so the upper half's take only levels with a third or more of their weight above about the starting slab's middle, and can jump by 1 eV or more as a level crosses that share. They are a thin slab's, which may be surface states, and aren't the bulk's ionisation energy or electron affinity.", "edges": {"r²SCAN+rVV10": {"before": {"whole_slab": [-4.79, -0.71], "upper_half": [-4.79, -0.71]}, "after": {"whole_slab": [-5.72, -1.46], "upper_half": [-5.72, -1.46]}}, "HSE06": {"before": {"whole_slab": [-5.43, -0.76], "upper_half": [-5.43, -0.76]}, "after": {"whole_slab": [-6.38, -1.32], "upper_half": [-6.38, -1.32]}}}, "rise_of_the_vacuum_level_over_the_held_atoms'_potential": {"r²SCAN+rVV10": 1.14, "RPBE": 1.11, "rev-vdW-DF2": 1.07, "HSE06": 1.15}}, "other_structures": {"others_that_r²SCAN+rVV10_relaxed_to_within_0.01_to_0.2_eV_a_cell": 5, "some_with_other_sites_or_bonds (which needn't be the next lowest)": [{"r²SCAN+rVV10_energy_above_this_one_eV_a_cell": 1.43, "added_atoms": "4 Br bonded to 1 Si. Broken bonds of the surface's own: 1."}]}, "structure": {"about": "Relaxed in r²SCAN+rVV10, in Cartesian Å, and without its 60 deepest atoms.", "cell": [[11.558, 0.0, 0.0], [-1.572, 11.451, 0.0], [0.0, 0.0, 29.0]], "added": ["Br 5.96 5.44 11.11", "Br 1.52 9.27 11.10", "Br 10.64 2.30 11.02", "Br -1.45 10.66 10.91"], "others": ["H 3.89 7.28 11.18", "H 8.27 3.40 11.15", "H 2.44 6.61 10.79", "H 6.83 2.72 10.73", "N 3.36 6.84 10.45", "N 7.76 2.95 10.41", "H 1.94 3.18 9.29", "H 4.11 1.30 9.29", "H 6.99 8.91 9.28", "H 9.18 6.98 9.28", "H 4.82 10.76 9.28", "H -0.21 5.05 9.27", "Si 10.12 1.68 8.86", "Si 5.74 5.43 8.85", "Si 1.37 9.24 8.85", "Si 3.51 7.27 8.83", "Si 7.88 3.45 8.79", "Si -0.90 11.11 8.78", "N 0.76 10.80 8.42", "N 5.17 6.99 8.39", "N 2.97 8.87 8.36", "N 7.35 5.05 8.35", "N 0.16 1.23 8.34", "N 1.97 3.35 8.29", "N 4.78 10.98 8.29", "N 4.15 1.45 8.29", "N 6.97 9.09 8.29", "N 9.15 7.17 8.29", "N 9.50 3.17 8.29", "N -0.22 5.27 8.28", "N 9.05 0.44 8.26", "N 4.66 4.24 8.20", "N 0.29 8.06 8.19", "N 2.46 6.14 8.07", "N 6.82 2.32 8.06", "N 9.66 9.96 8.02", "Si 7.39 0.74 7.69", "Si 3.01 4.56 7.68", "Si 8.01 10.30 7.68", "Si 0.82 6.47 7.67", "Si 5.19 2.65 7.67", "Si 10.20 8.36 7.66", "Si 3.25 0.38 7.32", "Si 6.07 8.02 7.31", "Si 3.87 9.91 7.31", "Si 8.25 6.10 7.30", "Si 1.07 2.29 7.30", "Si 10.44 4.21 7.28"]}, "run_times": ["r²SCAN+rVV10 relaxation of the starting surface in our DFT code, with other functionals' single points (120 atoms): 302 s on 16 vCPUs (AMD EPYC).", "r²SCAN+rVV10 relaxations of a gas in our DFT code, with other functionals' single points, 5 runs (2 to 4 atoms): 29 to 321 s each on 8 vCPUs (AMD EPYC).", "r²SCAN+rVV10 relaxations with the treatment undone, in our DFT code (120 atoms): 670 s on 16 vCPUs (AMD EPYC).", "HSE06 single points in our DFT code, from r²SCAN+rVV10's states, 2 runs (112 to 120 atoms): 30 to 34 s each on one H100.", "basin hopping on the learned potentials PET-MAD-XS and PET-MAD-S (1.6), 2 runs (112 atoms): 1,404 to 1,733 s each on 16 vCPUs (AMD EPYC).", "r²SCAN+rVV10 relaxations of a coverage's candidates in our DFT code, with other functionals' single points (112 atoms): 1,956 s on 16 vCPUs (AMD EPYC).", "relaxations with a learned potential, and not DFT (112 atoms): 2 s on one shared H100.", "a look for atoms to remove, on the learned potential PET-MAD-S (1.6): 1 s on 16 vCPUs (AMD EPYC)."]}